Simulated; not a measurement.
{"material": "amorphous SiO₂/largely crystalline HfO₂ with an oxide layer of 50% Ho and 50% Lu", "family": "dipole layers between amorphous silica and largely crystalline hafnia", "design": {"dopant": "Lu", "codopant": "Ho", "share": 50}, "added_cations_1e14_per_cm2": {"Ho": 3.63, "Lu": 3.63}, "method": "Learned potentials made this structure. NEP89 quenched the two films, and PET-MAD relaxed them, and then, with every mass set to 25 u, melted the middle of the stack at 5000 K, held it at 3200 K for 4.5 ps, cooled it to 1400 K in 9 ps and then to 100 K, and relaxed it. r²SCAN in our DFT code at 500 eV (PAW, Γ point, dipole correction) then relaxed it for up to 12 steps, towards 0.12 eV/Å. Atoms tagged 0 stayed where the potentials put them, and those tagged 2 moved as one body. The undoped stacks' and crystalline oxides' values were calculated beforehand in our DFT code, with the same PAW files. A threshold shift is the vacuum step of a blank, which is the same stack with a layer of HfO₂, less this stack's. The learned potential is poor for open 4f shells, so it melted Y in place of Ho, and only the DFT relaxation tells the two apart. There Ho is trivalent, with its 4f electrons held in the core, so their levels are left out of the gap.", "check_against_measurements": "This method missed its check: for six elements, differences between mean shifts were 0.32 V off, where 0.25 was allowed and predicting no change gives 0.44. That supports a large change's direction, and not its size. The other quantities are unchecked. No measured shift was compared for Ho. No measured shift was compared for Lu.", "limits": "There is no silicon channel, gate metal or fixed charge, and the layer was put at the interface by hand. The potentials have no explicit long-range electrostatics. PET-MAD's energies favour large dipoles more than r²SCAN's do, so it probably exaggerates differences between layers. The slab's free faces can set its gap. The melt's height is fixed by an assumed volume for each oxide, which the added thickness mostly repeats.", "note": "This is one small glass. Its step scatters from glass to glass by 0.6 to 1.2 V, depending on the layer, so only the mean of many is a prediction. A state's shares are as our DFT code divides it among the atoms, and another division would give other shares.", "caution": "Some of these results are doubtful; see the notes after them.", "zero_of_the_shifts": "The blank only adds HfO₂ to HfO₂, which should shift nothing, yet its vacuum step lies 0.26 ± 0.05 V from that of the stack with no layer, for an unknown cause. So the zero of these shifts is unsure by about that much, and those from the blank were mostly more negative than the measured ones. This layer's mean shift is negative from the blank and positive from the stack with no layer, so the calculation doesn't show which way it moves a threshold.", "threshold_shift_of_all_cells_V": {"mean": -0.219, "standard_error": 0.072, "cells": 128, "mean_from_the_stack_with_no_layer": 0.046}, "r2SCAN": {"vacuum_step_hafnia_less_silica_eV": -2.096, "slab_gap_eV": 3.55, "highest_filled_state_shares": {"Si": 0.02, "O": 0.93, "Hf": 0.0, "Ho": 0.0, "Lu": 0.04}, "lowest_empty_state_shares": {"Si": 0.0, "O": 0.42, "Hf": 0.56, "Ho": 0.02, "Lu": 0.0}, "threshold_shift_V": 1.134, "largest_force_left_eV_per_angstrom": 0.566, "dopants": {"Ho": {"effective_coordination_number": 4.75, "oxygen_bond_angstrom": 2.22, "share_of_its_oxygens_on_Si": 0.45, "share_of_its_oxygens_on_Hf": 0.6}, "Lu": {"effective_coordination_number": 4.47, "oxygen_bond_angstrom": 2.162, "share_of_its_oxygens_on_Si": 0.71, "share_of_its_oxygens_on_Hf": 0.35}}, "Si_O_Si_bridges": 39, "oxygens_on_one_Si": 18, "O_O_bonds": 0}, "structure_from_the_learned_potentials": {"cell_angstrom": [10.5, 10.5, 29.0], "elements": "Si O Si O O Si Si O Si O O O O Si O Si O O O O Si O Si O O Si Si Si O O O O Si O O Si O O O Si O O O Si O Si O O O O O O O Si Si O O O O O O O Si Si Si O Si O O Si O O Hf Hf Hf Hf Hf O O O Hf Hf O Hf Hf O O O O O O Hf O O O O O O Hf Hf O Hf O O O O O O Hf O O O Hf O Hf O Hf Hf O O O O O Hf O Hf O O O O O Hf Hf O Hf Hf O O O O O O O O O O Ho O Ho Ho O O O O O Lu O Ho O O Lu Lu Lu O", "tags": "11110010100100000000010111100001010100101010001010110011000111111111001122212222211122112112121211111212111212122212112122121212122112212111212211111111111111111111", "positions_angstrom": [[7.877, 5.157, 8.711], [5.209, 1.724, 11.866], [1.858, 0.326, 15.365], [8.902, 9.075, 11.872], [0.617, 8.298, 5.651], [5.634, 7.336, 8.331], [5.517, 2.873, 12.972], [6.863, 6.361, 8.781], [3.066, 6.241, 12.328], [8.092, 10.269, 7.727], [0.619, 5.64, 5.786], [4.832, 8.0, 9.592], [3.835, 1.949, 5.16], [0.667, 4.243, 6.617], [4.625, 6.351, 7.505], [8.202, 0.136, 6.133], [4.425, 3.103, 7.402], [7.179, 9.641, 5.321], [0.771, 4.534, 8.215], [8.822, 2.155, 8.361], [4.677, 1.736, 8.24], [7.822, 4.51, 10.2], [8.435, 2.931, 6.994], [2.287, 8.959, 9.538], [8.78, 3.657, 12.494], [2.502, 2.238, 13.302], [3.918, 1.227, 11.043], [1.352, 7.004, 6.247], [7.817, 1.752, 6.01], [5.42, 7.312, 5.159], [9.778, 3.491, 6.294], [10.257, 7.966, 9.503], [3.579, 0.453, 5.804], [8.188, 10.066, 14.486], [2.006, 3.444, 6.184], [3.58, 8.652, 10.42], [9.753, 10.49, 5.652], [1.272, 7.04, 7.88], [3.184, 7.726, 11.663], [5.799, 8.831, 5.725], [4.007, 10.141, 10.985], [2.869, 7.014, 5.698], [0.466, 1.203, 15.554], [7.788, 0.97, 8.776], [6.238, 1.427, 8.564], [0.658, 9.84, 6.148], [8.095, 6.083, 12.485], [2.009, 0.063, 5.594], [9.251, 5.88, 8.323], [0.725, 9.852, 7.758], [8.067, 0.515, 10.282], [7.394, 8.298, 16.276], [3.978, 0.544, 7.382], [3.627, 3.347, 6.006], [9.335, 10.48, 11.228], [0.154, 10.394, 10.249], [5.976, 8.555, 7.318], [4.214, 4.76, 5.407], [7.401, 4.099, 7.517], [4.151, 6.053, 13.514], [1.66, 5.972, 13.199], [3.815, 1.954, 9.594], [7.688, 4.645, 11.819], [0.144, 6.429, 8.997], [7.763, 9.878, 16.026], [1.484, 3.325, 13.863], [0.71, 9.239, 9.254], [6.174, 4.149, 12.252], [4.566, 9.791, 5.243], [4.319, 6.324, 5.903], [2.442, 0.744, 13.879], [0.514, 5.666, 10.4], [6.877, 4.444, 22.309], [9.464, 2.69, 23.408], [4.214, 9.693, 23.4], [2.92, 4.251, 18.005], [9.466, 9.69, 23.405], [8.318, 0.944, 23.833], [5.468, 6.191, 21.824], [2.746, 6.192, 22.02], [1.63, 4.443, 22.312], [5.041, 6.134, 19.721], [0.779, 7.002, 17.727], [0.059, 2.779, 19.667], [9.464, 6.189, 23.407], [5.508, 4.446, 23.784], [9.027, 10.051, 17.102], [1.298, 4.601, 19.712], [0.258, 7.945, 23.774], [4.095, 7.925, 19.983], [6.608, 2.74, 18.088], [1.631, 7.944, 22.304], [1.516, 4.542, 16.427], [8.316, 4.443, 23.836], [4.115, 0.889, 20.088], [0.257, 4.439, 23.781], [4.159, 4.102, 16.325], [1.38, 1.003, 20.203], [7.579, 7.725, 18.323], [2.716, 0.836, 18.535], [3.996, 2.427, 18.154], [6.88, 7.938, 22.305], [2.577, 2.013, 11.678], [2.743, 2.695, 22.024], [6.693, 1.081, 20.137], [1.388, 2.52, 18.12], [6.584, 7.771, 20.14], [0.219, 2.685, 21.826], [5.25, 2.636, 19.772], [7.998, 6.189, 22.014], [6.83, 9.668, 18.532], [5.465, 2.701, 21.824], [6.881, 0.943, 22.306], [2.743, 9.694, 22.012], [0.03, 9.729, 19.757], [5.507, 0.945, 23.772], [7.78, 0.976, 18.368], [5.214, 9.624, 19.759], [8.317, 7.936, 23.833], [9.299, 4.433, 19.943], [7.993, 2.695, 22.019], [3.067, 7.947, 23.831], [9.39, 0.944, 19.61], [4.214, 2.695, 23.41], [1.257, 7.925, 20.172], [1.628, 0.943, 22.306], [9.265, 8.184, 19.427], [3.067, 0.942, 23.831], [3.977, 9.772, 18.145], [0.216, 9.694, 21.82], [5.508, 7.944, 23.777], [0.228, 3.017, 16.34], [7.83, 4.452, 18.575], [3.067, 4.446, 23.841], [4.216, 6.194, 23.41], [10.484, 6.292, 19.478], [5.466, 9.689, 21.817], [6.832, 0.67, 16.442], [3.614, 6.119, 18.137], [6.606, 4.374, 20.186], [0.223, 6.188, 21.827], [9.26, 2.895, 17.861], [0.257, 0.938, 23.78], [7.99, 9.69, 22.023], [6.436, 2.349, 14.186], [3.177, 5.079, 11.188], [2.636, 8.029, 18.327], [9.649, 1.07, 12.354], [1.772, 4.012, 10.11], [10.1, 5.262, 13.526], [6.414, 6.023, 18.202], [1.602, 9.254, 15.529], [3.002, 0.984, 16.337], [4.064, 4.313, 19.837], [9.417, 3.65, 15.046], [8.64, 1.942, 13.868], [3.991, 2.987, 13.719], [5.055, 2.148, 16.156], [9.714, 7.193, 14.6], [8.911, 6.103, 18.046], [8.209, 8.06, 13.432], [10.418, 8.303, 16.271], [2.967, 4.863, 14.732], [1.232, 9.857, 18.196]]}, "structure_after_r2SCAN": {"cell_angstrom": [10.5, 10.5, 29.0], "elements": "Si O Si O O Si Si O Si O O O O Si O Si O O O O Si O Si O O Si Si Si O O O O Si O O Si O O O Si O O O Si O Si O O O O O O O Si Si O O O O O O O Si Si Si O Si O O Si O O Hf Hf Hf Hf Hf O O O Hf Hf O Hf Hf O O O O O O Hf O O O O O O Hf Hf O Hf O O O O O O Hf O O O Hf O Hf O Hf Hf O O O O O Hf O Hf O O O O O Hf Hf O Hf Hf O O O O O O O O O O Ho O Ho Ho O O O O O Lu O Ho O O Lu Lu Lu O", "tags": "11110010100100000000010111100001010100101010001010110011000111111111001122212222211122112112121211111212111212122212112122121212122112212111212211111111111111111111", "positions_angstrom": [[7.908, 5.18, 8.692], [5.396, 1.696, 11.779], [2.398, 0.382, 15.53], [8.951, 9.064, 11.782], [0.617, 8.298, 5.651], [5.634, 7.336, 8.331], [5.795, 2.799, 12.89], [6.863, 6.361, 8.781], [3.248, 6.207, 12.119], [8.092, 10.269, 7.727], [0.619, 5.64, 5.786], [4.874, 8.005, 9.607], [3.835, 1.949, 5.16], [0.667, 4.243, 6.617], [4.625, 6.351, 7.505], [8.202, 0.136, 6.133], [4.425, 3.103, 7.402], [7.179, 9.641, 5.321], [0.771, 4.534, 8.215], [8.822, 2.155, 8.361], [4.677, 1.736, 8.24], [7.969, 4.534, 10.183], [8.435, 2.931, 6.994], [2.362, 9.036, 9.478], [9.011, 3.67, 12.481], [2.844, 2.17, 13.409], [4.03, 1.219, 11.048], [1.352, 7.004, 6.247], [7.817, 1.752, 6.01], [5.42, 7.312, 5.159], [9.778, 3.491, 6.294], [10.357, 7.967, 9.574], [3.579, 0.453, 5.804], [8.791, 10.073, 14.431], [2.006, 3.444, 6.184], [3.617, 8.68, 10.391], [9.753, 10.49, 5.652], [1.272, 7.04, 7.88], [3.145, 7.743, 11.602], [5.799, 8.831, 5.725], [4.092, 10.134, 11.008], [2.869, 7.014, 5.698], [0.991, 1.202, 15.768], [7.788, 0.97, 8.776], [6.238, 1.427, 8.564], [0.658, 9.84, 6.148], [8.294, 6.079, 12.492], [2.009, 0.063, 5.594], [9.272, 5.935, 8.314], [0.725, 9.852, 7.758], [8.09, 0.527, 10.281], [7.506, 8.614, 16.238], [3.978, 0.544, 7.382], [3.627, 3.347, 6.006], [9.378, 10.496, 11.188], [0.205, 10.427, 10.226], [5.976, 8.555, 7.318], [4.214, 4.76, 5.407], [7.401, 4.099, 7.517], [4.415, 6.088, 13.238], [1.926, 5.752, 13.048], [3.83, 1.939, 9.609], [7.905, 4.645, 11.799], [0.169, 6.436, 9.016], [8.416, 9.951, 15.982], [1.884, 3.228, 14.132], [0.767, 9.258, 9.253], [6.404, 4.118, 12.235], [4.566, 9.791, 5.243], [4.319, 6.324, 5.903], [2.825, 0.674, 13.959], [0.544, 5.628, 10.409], [7.574, 4.836, 22.234], [10.161, 3.082, 23.333], [4.911, 10.085, 23.326], [3.515, 4.652, 17.916], [10.163, 10.082, 23.33], [9.014, 1.336, 23.758], [6.165, 6.583, 21.75], [3.443, 6.584, 21.945], [2.327, 4.836, 22.237], [5.738, 6.52, 19.612], [1.588, 7.167, 17.742], [0.731, 3.142, 19.583], [10.16, 6.581, 23.332], [6.205, 4.838, 23.709], [9.71, 9.49, 16.963], [2.001, 4.903, 19.68], [0.955, 8.337, 23.699], [4.794, 8.309, 19.842], [7.176, 3.126, 17.962], [2.328, 8.336, 22.229], [2.059, 4.803, 16.342], [9.013, 4.836, 23.761], [4.817, 1.27, 20.043], [0.954, 4.831, 23.707], [4.727, 4.334, 16.171], [2.048, 1.413, 20.162], [8.301, 8.148, 18.218], [3.373, 1.206, 18.532], [4.576, 2.837, 18.123], [7.576, 8.33, 22.231], [2.756, 2.021, 11.786], [3.44, 3.087, 21.949], [7.396, 1.563, 20.082], [1.987, 2.835, 18.023], [7.277, 8.19, 20.04], [0.916, 3.078, 21.751], [5.881, 3.056, 19.711], [8.695, 6.581, 21.939], [7.593, 10.133, 18.479], [6.162, 3.093, 21.75], [7.578, 1.335, 22.231], [3.44, 10.086, 21.938], [0.716, 10.026, 19.696], [6.204, 1.337, 23.698], [8.441, 1.483, 18.341], [5.929, 9.999, 19.662], [9.014, 8.328, 23.758], [9.979, 4.838, 19.832], [8.69, 3.087, 21.944], [3.764, 8.339, 23.756], [10.094, 1.228, 19.438], [4.911, 3.087, 23.335], [1.985, 8.286, 20.102], [2.325, 1.335, 22.231], [9.964, 8.452, 19.494], [3.764, 1.334, 23.757], [4.711, 10.195, 18.066], [0.913, 10.086, 21.745], [6.205, 8.336, 23.702], [0.854, 3.166, 16.194], [8.512, 4.861, 18.462], [3.764, 4.838, 23.766], [4.912, 6.586, 23.335], [11.158, 6.653, 19.47], [6.163, 10.081, 21.742], [7.959, 1.043, 16.338], [4.32, 6.47, 18.018], [7.302, 4.749, 20.095], [0.92, 6.58, 21.752], [9.855, 3.228, 17.826], [0.954, 1.33, 23.705], [8.687, 10.082, 21.949], [6.717, 2.262, 14.108], [3.346, 5.146, 10.901], [3.347, 8.417, 18.182], [9.709, 1.073, 12.318], [1.849, 4.041, 10.025], [10.331, 5.266, 13.388], [7.129, 6.407, 18.124], [2.292, 9.286, 15.764], [3.578, 1.238, 16.312], [4.731, 4.728, 19.765], [9.879, 3.721, 15.02], [8.938, 1.958, 13.954], [4.31, 2.981, 13.68], [5.622, 2.416, 16.181], [10.072, 7.183, 14.436], [9.631, 6.512, 17.893], [8.433, 8.088, 13.433], [11.071, 8.055, 16.095], [3.426, 4.893, 14.591], [1.985, 10.215, 18.229]]}, "notes_on_the_results": {"known_limit": "Where our DFT code holds a lanthanide's 4f shell in the core, it uses pslibrary's PAW files with an added f projector. That projector was set by agreement with VASP, so a repeat in VASP isn't wholly independent. "}, "run_times": ["melt and quench of 2 cells with the learned potential PET-MAD, 64 runs (164 atoms): 3,390 to 8,119 s each on 4 vCPUs (AMD EPYC).", "r²SCAN relaxation in our DFT code, 128 runs (164 atoms): 139 to 1,400 s each on 16 vCPUs (AMD EPYC, Intel Xeon).", "HSE06 single point in our DFT code, 4 runs (164 atoms): 642 to 1,086 s each on 16 vCPUs (AMD EPYC, Intel Xeon)."]}